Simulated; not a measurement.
{"material": "amorphous SiO₂/largely crystalline HfO₂ with an oxide layer of 50% P and 50% Zr", "family": "dipole layers between amorphous silica and largely crystalline hafnia", "design": {"dopant": "Zr", "codopant": "P", "share": 50}, "added_cations_1e14_per_cm2": {"P": 3.63, "Zr": 3.63}, "method": "Learned potentials made this structure. NEP89 quenched the two films, and PET-MAD relaxed them, and then, with every mass set to 25 u, melted the middle of the stack at 5000 K, held it at 3200 K for 4.5 ps, cooled it to 1400 K in 9 ps and then to 100 K, and relaxed it. r²SCAN at 500 eV (PAW, Γ point, dipole correction) then relaxed it for up to 12 steps, towards 0.12 eV/Å. Atoms tagged 0 stayed where the potentials put them, and those tagged 2 moved as one body. The undoped stacks' and crystalline oxides' values were calculated beforehand in the DFT code, with the same PAW files. A threshold shift is the vacuum step of a blank, which is the same stack with a layer of HfO₂, less this stack's. In trials with P alone, no chain of bonds joined the silica to the hafnia in 3 of 16 cells. The shift of such a cell is that of two separate faces with the oxide between them, and not of a bonded gate stack.", "check_against_measurements": "This method missed its check: for six elements, differences between mean shifts were 0.32 V off, where 0.25 was allowed and predicting no change gives 0.44. That supports a large change's direction, and not its size. The other quantities are unchecked. No measured shift was compared for P. No measured shift was compared for Zr.", "limits": "There is no silicon channel, gate metal or fixed charge, and the layer was put at the interface by hand. The potentials have no explicit long-range electrostatics. PET-MAD's energies favour large dipoles more than r²SCAN's do, so it probably exaggerates differences between layers. The slab's free faces can set its gap. The melt's height is fixed by an assumed volume for each oxide, which the added thickness mostly repeats.", "note": "This is one small glass. Its step scatters from glass to glass by 0.6 to 1.2 V, depending on the layer, so only the mean of many is a prediction. A state's shares are as the DFT code divides it among the atoms, and another division would give other shares.", "zero_of_the_shifts": "The blank only adds HfO₂ to HfO₂, which should shift nothing, yet its vacuum step lies 0.26 ± 0.05 V from that of the stack with no layer, for an unknown cause. So the zero of these shifts is unsure by about that much, and those from the blank were mostly more negative than the measured ones.", "threshold_shift_of_all_cells_V": {"mean": -0.347, "standard_error": 0.082, "cells": 127, "mean_from_the_stack_with_no_layer": -0.082}, "r2SCAN": {"vacuum_step_hafnia_less_silica_eV": -1.089, "slab_gap_eV": 4.284, "highest_filled_state_shares": {"O": 0.93, "Si": 0.0, "Hf": 0.05, "P": 0.0, "Zr": 0.01}, "lowest_empty_state_shares": {"O": 0.42, "Si": 0.01, "Hf": 0.46, "P": 0.01, "Zr": 0.09}, "threshold_shift_V": -0.293, "largest_force_left_eV_per_angstrom": 0.087, "dopants": {"P": {"effective_coordination_number": 3.94, "oxygen_bond_angstrom": 1.537, "share_of_its_oxygens_on_Si": 0.07, "share_of_its_oxygens_on_Hf": 0.53}, "Zr": {"effective_coordination_number": 6.38, "oxygen_bond_angstrom": 2.154, "share_of_its_oxygens_on_Si": 0.0, "share_of_its_oxygens_on_Hf": 0.8}}, "Si_O_Si_bridges": 46, "oxygens_on_one_Si": 4, "O_O_bonds": 0}, "structure_from_the_learned_potentials": {"cell_angstrom": [10.5, 10.5, 30.0], "elements": "O O O O O O O O Si O Si O O O Si O Si O O Si O Si O O Si Si Si O O O Si O O O Si O Si O O O Si O O O O O O O O Si Si Si Si O Si O O O O Si O O Si O Si O Si O O O Si Si Hf O O Hf Hf O O O O Hf O O O O O Hf O Hf O O O O Hf O O Hf O Hf O Hf O O O O O O Hf O O O O Hf Hf Hf O Hf O O Hf O O O Hf O Hf O O O Hf Hf O O Hf O Hf O O O Hf O Hf O O P O Zr P O O O O Zr O O O O O Zr O O O O P P O O Zr O", "tags": "00101010110110110010100000011110010101010110100010100010111100111010101121212222121221211112112121121212221122221211212211212212212211211112121111111111111111111111111111", "positions_angstrom": [[5.346, 7.885, 5.612], [6.791, 5.822, 6.013], [6.325, 10.255, 12.871], [0.037, 2.566, 6.828], [7.862, 8.314, 13.422], [3.437, 4.273, 8.247], [7.563, 4.656, 14.724], [1.665, 0.792, 5.86], [3.984, 8.451, 11.595], [4.1, 10.069, 11.522], [1.586, 2.216, 6.622], [7.215, 4.551, 9.997], [0.494, 9.395, 11.042], [2.336, 8.826, 7.359], [7.342, 10.314, 9.535], [1.594, 3.341, 9.934], [7.77, 0.373, 6.461], [4.191, 5.452, 5.989], [5.372, 4.372, 11.798], [1.474, 7.513, 7.835], [4.97, 1.888, 12.405], [8.383, 5.905, 6.282], [7.542, 0.557, 8.056], [5.347, 9.317, 7.809], [9.937, 8.491, 6.072], [5.214, 8.133, 8.923], [2.143, 9.734, 5.998], [0.21, 4.148, 12.123], [5.194, 7.902, 12.54], [4.173, 7.904, 10.077], [10.004, 0.146, 11.391], [5.153, 6.782, 8.008], [8.458, 3.424, 8.148], [2.702, 3.21, 12.204], [2.932, 2.97, 9.062], [4.422, 2.663, 15.812], [5.375, 6.476, 6.411], [5.749, 8.762, 14.977], [8.534, 5.994, 7.908], [2.484, 7.954, 11.926], [9.028, 3.075, 6.65], [3.025, 8.108, 18.666], [9.79, 5.088, 9.94], [8.937, 9.77, 6.162], [0.117, 6.827, 11.695], [9.098, 7.178, 5.536], [3.725, 9.862, 5.556], [1.899, 6.135, 7.055], [6.274, 0.706, 10.396], [8.52, 4.809, 9.018], [6.267, 8.741, 13.475], [2.922, 4.879, 6.816], [5.168, 9.394, 6.18], [10.449, 7.977, 7.527], [8.954, 9.395, 14.017], [0.84, 8.941, 5.293], [6.702, 8.748, 9.618], [0.412, 1.55, 11.469], [8.808, 0.03, 10.271], [1.204, 3.013, 11.473], [6.382, 10.398, 5.747], [2.355, 1.893, 8.009], [1.132, 7.902, 10.995], [4.127, 2.644, 10.088], [5.432, 0.488, 11.762], [8.192, 1.866, 5.953], [4.258, 3.115, 11.657], [2.261, 3.598, 6.024], [1.507, 7.413, 9.472], [8.988, 4.465, 5.798], [9.851, 5.413, 11.529], [7.025, 4.485, 11.603], [3.931, 2.407, 24.282], [9.056, 7.518, 20.088], [2.642, 4.16, 24.652], [5.488, 4.095, 19.003], [1.265, 4.159, 23.182], [0.143, 9.409, 22.885], [7.923, 5.902, 22.691], [7.917, 9.404, 22.69], [9.727, 2.202, 19.632], [3.927, 9.407, 24.282], [7.029, 0.732, 20.975], [5.396, 5.908, 22.884], [5.082, 7.657, 24.703], [9.231, 4.489, 20.489], [2.669, 9.407, 22.699], [8.028, 2.562, 20.62], [4.075, 4.237, 20.508], [10.309, 2.498, 16.094], [6.433, 3.69, 16.875], [7.887, 7.656, 24.643], [0.018, 0.724, 16.95], [6.658, 2.328, 14.744], [1.264, 7.66, 23.183], [9.539, 10.138, 20.359], [2.636, 0.657, 24.653], [3.584, 9.277, 20.682], [1.476, 7.787, 21.044], [3.933, 5.907, 24.28], [7.055, 5.451, 18.701], [6.516, 4.159, 23.177], [4.25, 0.917, 20.825], [10.328, 7.66, 24.707], [5.083, 4.158, 24.704], [2.639, 7.66, 24.655], [4.225, 2.396, 18.64], [1.501, 3.998, 21.038], [9.176, 9.407, 24.274], [2.673, 5.911, 22.698], [0.145, 2.409, 22.886], [5.392, 9.409, 22.887], [6.701, 4.193, 21.017], [9.178, 2.408, 24.275], [7.7, 9.306, 20.425], [0.629, 9.363, 16.3], [5.079, 0.658, 24.706], [2.923, 2.39, 20.511], [7.886, 0.66, 24.639], [10.326, 0.658, 24.703], [0.395, 7.574, 19.416], [6.785, 7.58, 21.119], [7.889, 4.16, 24.652], [4.086, 7.4, 20.992], [6.509, 0.659, 23.174], [7.92, 2.416, 22.691], [6.875, 9.15, 16.587], [0.148, 5.91, 22.89], [10.33, 4.157, 24.705], [1.567, 0.776, 20.9], [1.262, 0.659, 23.181], [9.177, 5.906, 24.277], [0.433, 9.218, 18.326], [1.651, 2.621, 18.73], [6.512, 7.659, 23.173], [4.056, 4.857, 17.807], [2.922, 5.891, 20.684], [5.442, 9.407, 20.048], [1.426, 5.843, 19.335], [2.671, 2.405, 22.7], [7.805, 5.96, 20.554], [5.393, 2.409, 22.886], [0.335, 0.576, 19.318], [6.721, 2.435, 19.148], [8.28, 5.49, 12.062], [3.411, 9.285, 17.764], [6.142, 1.133, 16.85], [7.966, 5.368, 16.767], [5.886, 2.442, 16.139], [7.525, 7.269, 16.654], [2.612, 9.456, 16.448], [10.412, 8.885, 14.536], [3.119, 10.472, 18.739], [2.966, 3.339, 17.153], [4.903, 9.402, 17.448], [1.279, 4.816, 17.004], [9.382, 3.625, 17.422], [7.355, 9.873, 18.485], [9.821, 5.634, 15.604], [0.199, 4.115, 19.186], [7.513, 3.204, 12.601], [9.321, 10.486, 12.857], [8.309, 9.966, 15.417], [1.664, 2.652, 15.718], [0.302, 5.955, 16.716], [7.759, 3.283, 14.132], [9.109, 2.656, 14.454], [9.847, 6.05, 18.006], [5.552, 0.683, 19.081], [0.976, 7.308, 16.638]]}, "structure_after_r2SCAN": {"cell_angstrom": [10.5, 10.5, 30.0], "elements": "O O O O O O O O Si O Si O O O Si O Si O O Si O Si O O Si Si Si O O O Si O O O Si O Si O O O Si O O O O O O O O Si Si Si Si O Si O O O O Si O O Si O Si O Si O O O Si Si Hf O O Hf Hf O O O O Hf O O O O O Hf O Hf O O O O Hf O O Hf O Hf O Hf O O O O O O Hf O O O O Hf Hf Hf O Hf O O Hf O O O Hf O Hf O O O Hf Hf O O Hf O Hf O O O Hf O Hf O O P O Zr P O O O O Zr O O O O O Zr O O O O P P O O Zr O", "tags": "00101010110110110010100000011110010101010110100010100010111100111010101121212222121221211112112121121212221122221211212211212212212211211112121111111111111111111111111111", "positions_angstrom": [[5.346, 7.885, 5.612], [6.791, 5.822, 6.013], [6.358, 10.099, 12.746], [0.037, 2.566, 6.828], [7.914, 8.114, 13.126], [3.437, 4.273, 8.247], [7.512, 4.207, 14.595], [1.665, 0.792, 5.86], [3.942, 8.375, 11.539], [4.053, 9.992, 11.544], [1.586, 2.216, 6.622], [7.203, 4.555, 9.985], [0.482, 9.312, 10.973], [2.336, 8.826, 7.359], [7.325, 10.294, 9.526], [1.597, 3.308, 9.944], [7.77, 0.373, 6.461], [4.191, 5.452, 5.989], [5.393, 4.265, 11.829], [1.474, 7.513, 7.835], [4.948, 1.778, 12.391], [8.383, 5.905, 6.282], [7.542, 0.557, 8.056], [5.347, 9.317, 7.809], [9.937, 8.491, 6.072], [5.214, 8.133, 8.923], [2.143, 9.734, 5.998], [0.223, 4.06, 12.124], [5.209, 7.759, 12.351], [4.086, 7.934, 9.988], [10.013, 0.063, 11.37], [5.153, 6.782, 8.008], [8.458, 3.424, 8.148], [2.707, 3.118, 12.208], [2.932, 2.97, 9.062], [4.464, 2.117, 15.61], [5.375, 6.476, 6.411], [5.86, 8.469, 14.769], [8.534, 5.994, 7.908], [2.461, 7.852, 11.902], [9.028, 3.075, 6.65], [3.006, 7.551, 18.467], [9.784, 5.03, 9.953], [8.937, 9.77, 6.162], [0.09, 6.745, 11.691], [9.098, 7.178, 5.536], [3.725, 9.862, 5.556], [1.899, 6.135, 7.055], [6.208, 0.66, 10.344], [8.52, 4.809, 9.018], [6.331, 8.554, 13.261], [2.922, 4.879, 6.816], [5.168, 9.394, 6.18], [10.449, 7.977, 7.527], [9.054, 9.057, 13.846], [0.84, 8.941, 5.293], [6.692, 8.717, 9.619], [0.418, 1.466, 11.456], [8.774, 0.001, 10.292], [1.213, 2.93, 11.473], [6.382, 10.398, 5.747], [2.355, 1.893, 8.009], [1.103, 7.814, 10.981], [4.126, 2.62, 10.081], [5.405, 0.39, 11.728], [8.192, 1.866, 5.953], [4.262, 3.03, 11.662], [2.261, 3.598, 6.024], [1.483, 7.343, 9.459], [8.988, 4.465, 5.798], [9.847, 5.315, 11.552], [7.037, 4.347, 11.583], [3.964, 1.828, 24.074], [9.07, 6.932, 19.88], [2.675, 3.581, 24.444], [5.524, 3.515, 18.808], [1.299, 3.58, 22.974], [0.176, 8.83, 22.677], [7.956, 5.323, 22.483], [7.951, 8.825, 22.483], [9.767, 1.623, 19.434], [3.961, 8.828, 24.074], [7.071, 0.156, 20.781], [5.43, 5.329, 22.676], [5.115, 7.078, 24.495], [9.253, 3.911, 20.26], [2.702, 8.828, 22.491], [8.067, 1.99, 20.414], [4.1, 3.677, 20.308], [10.326, 1.932, 15.852], [6.481, 3.101, 16.708], [7.92, 7.077, 24.435], [0.145, 0.189, 16.751], [6.719, 1.837, 14.537], [1.298, 7.081, 22.976], [9.584, 9.519, 20.119], [2.67, 0.078, 24.446], [3.613, 8.714, 20.486], [1.5, 7.234, 20.842], [3.966, 5.328, 24.072], [7.082, 4.89, 18.504], [6.55, 3.58, 22.969], [4.288, 0.367, 20.63], [10.361, 7.081, 24.499], [5.117, 3.579, 24.496], [2.672, 7.081, 24.447], [4.261, 1.844, 18.434], [1.531, 3.421, 20.836], [9.209, 8.828, 24.067], [2.706, 5.332, 22.49], [0.179, 1.83, 22.678], [5.425, 8.83, 22.679], [6.727, 3.614, 20.81], [9.211, 1.829, 24.067], [7.717, 8.727, 20.232], [0.696, 8.814, 16.062], [5.112, 0.079, 24.498], [2.954, 1.834, 20.303], [7.919, 0.081, 24.432], [10.359, 0.079, 24.496], [0.407, 7.03, 19.224], [6.806, 6.997, 20.913], [7.922, 3.581, 24.444], [4.106, 6.837, 20.793], [6.542, 0.08, 22.966], [7.953, 1.837, 22.484], [6.951, 8.628, 16.421], [0.182, 5.331, 22.683], [10.364, 3.578, 24.498], [1.609, 0.179, 20.647], [1.296, 0.08, 22.974], [9.211, 5.327, 24.07], [0.441, 8.635, 18.069], [1.706, 2.085, 18.523], [6.545, 7.08, 22.966], [4.097, 4.302, 17.619], [2.945, 5.331, 20.476], [5.478, 8.844, 19.862], [1.419, 5.291, 19.164], [2.704, 1.826, 22.492], [7.832, 5.383, 20.359], [5.427, 1.83, 22.678], [0.348, -0.001, 19.081], [6.766, 1.854, 18.95], [8.287, 5.313, 12.11], [3.488, 8.683, 17.554], [6.166, 0.555, 16.616], [8.005, 4.841, 16.6], [5.928, 1.885, 15.932], [7.557, 6.733, 16.456], [2.676, 8.909, 16.257], [10.511, 8.454, 14.238], [3.289, 9.907, 18.506], [2.996, 2.812, 16.937], [4.974, 8.671, 17.241], [1.359, 4.326, 16.829], [9.469, 3.048, 17.216], [7.378, 9.35, 18.303], [9.855, 5.032, 15.398], [0.24, 3.55, 18.976], [7.523, 2.937, 12.409], [9.394, 10.316, 12.854], [8.478, 9.453, 15.333], [1.665, 2.177, 15.498], [0.344, 5.404, 16.486], [7.766, 2.873, 13.946], [9.129, 2.27, 14.225], [9.886, 5.528, 17.771], [5.576, 0.122, 18.896], [0.98, 6.765, 16.315]]}, "run_times": ["melt and quench of 2 cells with the learned potential PET-MAD, 64 runs (170 atoms): 2,089 to 5,265 s each on 4 vCPUs (AMD EPYC, Intel Xeon).", "r²SCAN relaxation, 128 runs (170 atoms): 126 to 1,198 s each on 16 vCPUs (AMD EPYC, Intel Xeon).", "HSE06 single point, 4 runs (170 atoms): 763 to 935 s each on 16 vCPUs (Intel Xeon)."]}